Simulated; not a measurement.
{"title": "Electromigration: the electrons' wind on dissolved Fe as it jumps into a vacancy of W", "method": "Plane-wave PAW DFT, at 570 eV with a Fermi–Dirac smearing of 0.1 eV and no spin–orbit coupling, in a cell of 64 sites at the cold lattice. r²SCAN relaxed this named jump's ends, from shaken starts, and its path, by a nudged elastic band of five images, and searched its start and top for lower electronic states. Other routes through the crystal weren't searched here. On a spline through that band, and with no further relaxation, 17 images (half of them by symmetry) gave self-consistent Hamiltonians on 5×5×5 k-points, which the program projected on s, p and d orbitals on 2×2×2. The highest energy is that of a parabola through the top three. The wind is from our own script, and not from that program. It sets each Hamiltonian into the infinite crystal, solves for the scattered waves at the Fermi level (broadened by 0.06 eV) to all orders, fills them as a current would with one relaxation time for all, in both spins, and sums their work on the atom and its yielding neighbours. Between images it interpolates the Hamiltonians by a cubic, and takes more points of that wherever the force peaks. PBEsol and RPBE take the same path, scaled to each one's own volume of the crystal, and start from the same spin state. In r²SCAN, PBEsol and RPBE we ran the images again and followed the atom's d shell. A search for lower states, which alone had fewer k-points, gave a further start at the first image and the middle one. Wherever an orbital's filling changed by over 0.2 between two images, or the shell's moment by over 0.5 μB, each one's state started a run at the other, and images were added between them unless both states lasted. The lowest state found is taken at each place, to within 2 meV. Each state has its own cubic, and a switch runs along a straight line between two Hamiltonians. This is a jump in the bulk, whereas atoms in a thin line mostly move along its boundaries and faces.", "our tests": "From cells of 64 sites to ones of 108 or 125, r²SCAN's K changed by 1 to 11% for the own atoms of Al, Cu and Mo, by 9 µΩ·cm (over half of a value near zero) for Rh's, and by 40% for Ni in NiAl. From about 100 sites to twice as many, it changed by 7% for that jump and by 4% for one of Al in CuAl2. Twice as many images changed it by 2% or less for Mn in Cu and Nb in Al3Nb, by 3 and 12 µΩ·cm (17% and nearly all, of values near zero) for Ir in IrAl and Rh in RhSi, and by 6 to 48% for Co in Cu, Rh, Ir, W and Co2Si, whose electronic state seems to switch on the way. A band of 11 images changed it by at most 5% in five crooked jumps, and twice the broadening raised Mo's by 11%. On unrelaxed jumps in PBEsol, a rough second route through the program's own linear response gave the force at the top within about 15% in Cu and Al and 35% in Mo. The single relaxation time is untested, and matters most where electrons and holes nearly cancel.", "lab check": "This method missed its lab check. Against 14 firmly measured effective charges times resistivities, nearly all in noble or simple metals, the main method had the wrong sign in 1 (sodium, whose cold cell distorted), and erred by a factor of 1.7 on average, with a wrong sign counted as tenfold. Against 14 less certain ones it had the wrong sign in 4, and the factor was 3.3. In transition metals its sign was wrong in 3 of 4. Most measurements include the direct force, and laboratories differ severalfold. We found none for Ru, Mo, Rh, Ir, W or a compound.", "host": {"formula": "W", "structure": "bcc", "space group": "Im-3m (229)", "a, b and c in r²SCAN, Å": [3.169, 3.169, 3.169]}, "jump": {"sites": "from the W site to another", "length, Å": 2.74, "in units of a, b and c": [0.5, 0.5, 0.5]}, "result": {"about": "K is the current's work over the whole jump, divided by the jump's length, the charge e and the current density. It's negative where the atom is pushed along the electrons' flow, towards the anode, and K over the metal's resistivity is the wind's part of this jump's effective charge Z*. The field's direct force isn't in it. An element's measured Z* combines all the jumps that carry it through the crystal, and a solute's also has the flow of vacancies around it.", "the wind's coefficient K, in µΩ·cm, for a current along the jump": {"r²SCAN": -82, "PBEsol": -66, "RPBE": -77}, "K with the Fermi level 0.05 eV lower and higher, in r²SCAN": [-82, -78], "direction": "As calculated, with the current along the jump, the wind pushes it along the electrons' flow in each method, and their range is 21% of their mean. K's real sign may be the opposite, since this method often had the wrong sign against the few, uncertain measurements in transition metals.", "the size of its mean force at 10 MA/cm², in r²SCAN, eV/µm": 0.082, "the highest energy over the start, with no current, eV": {"r²SCAN": 1.04, "PBEsol": 0.95, "RPBE": 0.88}, "rates": {"about": "The common logarithm of (kT/h) exp(−E/kT), per second, for this jump once the vacancy is there, with the highest energy as E. The prefactor is assumed, so it may be a power of ten or two off. In our tests, larger cells changed such barriers by up to 7%, or by up to about 2.5 powers of ten at 105 °C.", "105 °C": {"r²SCAN": -1.0, "PBEsol": 0.2, "RPBE": 1.2}, "400 °C": {"r²SCAN": 5.4, "PBEsol": 6.0, "RPBE": 6.6}}}, "along the path, in r²SCAN": {"the atom's progress along the jump at each image, Å": [0.05, 0.22, 0.38, 0.54, 0.71, 0.88, 1.04, 1.21, 1.37, 1.54, 1.7, 1.87, 2.04, 2.2, 2.37, 2.53, 2.69], "energy at each image, eV": [0.0, 0.07, 0.24, 0.5, 0.77, 0.94, 1.01, 1.03, 1.04, 1.03, 1.01, 0.94, 0.77, 0.5, 0.24, 0.07, 0.0], "K in each stretch between images, µΩ·cm": [96, -25, -146, -283, -237, -47, -17, -17, -17, -17, -47, -237, -284, -145, -25, 96], "its nearest atoms in r²SCAN, Å": {"at the start": ["3 W at 2.71", "2 W at 2.73", "1 W at 2.74", "1 W at 2.81", "3 W at 3.10", "3 W at 3.18"], "at the top": ["6 W at 2.64"]}, "its moment at each image, μB": [2.8, 2.9, 2.9, 3.0, 3.0, 2.9, 2.9, 2.9, 2.9, 2.9, 2.9, 2.9, 3.0, 3.0, 2.9, 2.9, 2.8], "the whole defect's resistivity, µΩ·cm per at.%": {"by our script, with Ziman's formula, along the jump": {"at the start": 15.2, "at the middle image": 17.8}}}, "the states of the atom's d shell": {"our tests": "Our tests above were made without following the states. With that, about 30% more images changed r²SCAN's K by at most 2 µΩ·cm (4%) for Co in Cu, Rh, Ir and W. A state that no start or search reaches would still be missed.", "r²SCAN": {"self-consistent runs": 11, "switches in the path's first half": "none"}, "PBEsol": {"self-consistent runs": 11, "switches in the path's first half": "none"}, "RPBE": {"self-consistent runs": 11, "switches in the path's first half": "none"}}, "series": ["The electrons' wind on dissolved Fe in conductors for wiring", "The electrons' wind on atoms that jump 2.74 Å into a vacancy of W"], "structures, in r²SCAN": {"crystal": {"primitive vectors, Å": [[-1.5845, 1.5845, 1.5845], [1.5845, -1.5845, 1.5845], [1.5845, 1.5845, -1.5845]], "atoms, Å": ["W 0 0 0"], "supercell, in primitive vectors": [[4, 0, 0], [0, 4, 0], [0, 0, 4]]}, "the jump's two sites, Å": [[0.0, 0.0, 0.0], [1.5845, 1.5845, 1.5845]], "the atom and its nearest at the start, from its first site": ["Fe 0.032 0.031 0.031", "W 1.581 1.582 -1.564", "W -1.564 1.582 1.58", "W 1.582 -1.566 1.582", "W 1.579 -1.562 -1.562", "W -1.563 -1.561 1.579", "W -1.563 1.58 -1.564", "W -1.59 -1.591 -1.59", "W 3.132 0.022 0.023", "W 0.022 0.022 3.132", "W 0.02 3.134 0.02", "W -0.006 -3.148 -0.004", "W -3.148 -0.006 -0.005", "W -0.006 -0.005 -3.148", "W 3.145 3.145 0.011", "W 0.011 3.144 3.144", "W 3.147 0.009 3.148"], "the atom and its nearest at the top, from its first site": ["Fe 0.793 0.793 0.793", "W 3.181 -0.007 -0.005", "W -1.597 1.591 1.59", "W -0.006 -0.008 3.181", "W 1.591 1.592 -1.596", "W 1.593 -1.597 1.593", "W -0.008 3.182 -0.008", "W 3.129 3.128 0.019", "W 0.019 3.129 3.128", "W -1.545 -1.544 1.566", "W 1.565 -1.544 -1.544", "W 3.131 0.019 3.13", "W -1.546 1.565 -1.546", "W 4.732 1.588 1.588", "W 1.589 4.732 1.588", "W 1.589 1.588 4.732", "W -3.148 -0.004 -0.004", "W -0.004 -3.147 -0.003", "W -0.004 -0.004 -3.148", "W 3.165 3.166 3.165", "W -1.581 -1.582 -1.58"]}, "run_times": ["r²SCAN relaxation of the perfect crystal (1 atoms): 5 s on 8 vCPUs (AMD EPYC).", "r²SCAN relaxations and nudged elastic band in the DFT code (63 atoms): 7,581 s on 16 vCPUs (Intel Xeon 6975P-C).", "r²SCAN single points along a jump, with their models in local orbitals, in the DFT code (63 atoms): 2,516 s on 16 vCPUs (AMD EPYC).", "r²SCAN single points along a jump, with their models in local orbitals, in the DFT code (63 atoms): 551 s on one H100.", "PBEsol stresses of the perfect crystal, for its volume, in the DFT code (1 atoms): 7 s on 8 vCPUs (AMD EPYC).", "PBEsol single points along a jump, with their models in local orbitals, in the DFT code (63 atoms): 1,993 s on 16 vCPUs (AMD EPYC).", "PBEsol single points along a jump, with their models in local orbitals, in the DFT code (63 atoms): 330 s on one H100.", "RPBE stresses of the perfect crystal, for its volume, in the DFT code (1 atoms): 7 s on 8 vCPUs (AMD EPYC).", "RPBE single points along a jump, with their models in local orbitals, in the DFT code (63 atoms): 3,539 s on 16 vCPUs (Intel Xeon).", "RPBE single points along a jump, with their models in local orbitals, in the DFT code (63 atoms): 334 s on one H100.", "r²SCAN residual resistivity in the DFT code (63 atoms): 311 s on 16 vCPUs (Intel Xeon)."]}